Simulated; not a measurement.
{"formula": "Mo2TeSe3", "space_group": "P3m1", "property": "orbital make-up of the electronic states", "method": {"name": "r²SCAN+rVV10, with Löwdin's projections of the states", "program": "our DFT code", "known_error": "In our tests on 61 crystals, our DFT code and VASP agreed within 0.05 eV on a centre and 1 point on a share nine times in ten, but another choice of orbitals often changes a share by 10 to 60% of itself, and typically moves a centre by 0.1 eV, or by 0.3 for an early metal's d and 0.7 for a metal's p."}, "notes": ["Our DFT code projects the states on free atoms' orbitals, made orthogonal by Löwdin's method, and our own script averages over energy, so counts and shares are approximate.", "A shell's centre is the mean energy of the middle 80% of its filled states, over all its element's atoms, and its marks are the means around their 10% and 90% points. Its count includes its share of the bonds, so a formally empty shell has one too.", "Energies are from the valence-band top, and states are counted down to −17 eV. A shell may have gaps between its marks, so its centre is a mean and needn't be a level. Weight in a distant band can pull a mark far out, and the centre too.", "The shares of the highest filled and the lowest empty state are means over any states that are degenerate with them. Those within 0.3 eV can differ, since a flatter band nearby can outweigh that state.", "The rest of the states lies in shells that aren't named, such as most elements' outer s, or in no orbital, as between the atoms. Most metals' empty p shells aren't projected on, so their neighbours' counts and shares take in part of that weight.", "These states are calculated without spin–orbit coupling, which would split Se 4p and Te 5p.", "The remaining notes are on the crystal's structure and ground state.", "Without spin–orbit coupling, a narrow gap in r²SCAN+rVV10 of a compound of Sb, Te, Hg or Tl can be too wide as well as too narrow."], "caution": "The crystal's structure or ground state is in some doubt; see the notes after the results.", "values": {"filled_shells": {"Mo 4d": {"electrons_per_atom": 5.3, "centre_eV": -2.9, "lower_mark_eV": null, "upper_mark_eV": -0.8}, "Te 5s": {"electrons_per_atom": 1.8, "centre_eV": -11.53, "lower_mark_eV": -13.0, "upper_mark_eV": -6.3}, "Te 5p": {"electrons_per_atom": 4.0, "centre_eV": -3.4, "lower_mark_eV": -6.1, "upper_mark_eV": -1.1}, "Se 4p": {"electrons_per_atom": 4.2, "centre_eV": -3.59, "lower_mark_eV": -5.7, "upper_mark_eV": -1.5}}, "shares_within_0.3_eV_of_the_valence_band_top_percent": {"Mo 4d": 53, "Se 4p": 41, "Te 5s": 1, "the rest": 5}, "shares_within_0.3_eV_of_the_conduction_band_bottom_percent": {"Mo 4d": 70, "Se 4p": 18, "Te 5p": 6, "Te 5s": 1, "the rest": 6}, "shares_of_the_highest_filled_state_percent": {"Mo 4d": 58, "Se 4p": 35, "Te 5s": 1, "the rest": 5}, "shares_of_the_lowest_empty_state_percent": {"Mo 4d": 82, "Se 4p": 11, "the rest": 7}}, "structure": {"cell": {"a": 3.362, "c": 13.361}, "sites": [["Mo", "1a", 0, 0, 0], ["Mo", "1b", "1/3", "2/3", 0.4839], ["Te", "1a", 0, 0, 0.6244], ["Se", "1a", 0, 0, 0.3624], ["Se", "1b", "1/3", "2/3", 0.1228], ["Se", "1b", "1/3", "2/3", 0.8774]], "relaxed_in": "r²SCAN+rVV10", "starting_structure": "a calculated one from the Materials Project"}, "ground_state": {"method": "r²SCAN+rVV10", "program": "our DFT code", "energy_above_hull_meV_per_atom": 21, "magnetic_order": "none"}, "notes_on_the_results": {"notes": ["Part of Mo 4d lies far down, among the s bands, which pull its lower mark down to −7.2 eV, so that isn't given as a value.", "The remaining notes are on the crystal's structure and ground state.", "Learned potentials relaxed some other structures of this formula and put them higher, and DFT didn't calculate them, so one may still be lower."]}, "run_times": {"this_property": ["Our DFT code, r²SCAN+rVV10 single point with density of states (6 atoms, 300 k-points, 1,805-point k-mesh for the density of states): 21 s on 16 vCPUs (AMD EPYC)."]}}